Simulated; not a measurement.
{"formula": "FeGe2", "space_group": "I4/mcm", "property": "Raman spectrum", "method": {"name": "harmonic modes at Γ, from force constants by displacements in r²SCAN", "program": "The DFT code, with our own scripts for the modes and their symmetries", "known_error": "In our tests on 8 metals, half of 23 measured Raman lines were met within 2.1%, but three were 13 to 15% off."}, "notes": ["Only a few kinds of bond are examined in naming a mode's motion, so it may also stretch others.", "The lines' areas aren't calculated.", "Scattering by magnons is left out.", "The k-points can move a metal's low modes far: in our tests a denser mesh raised one by half in one metal, and made a large imaginary one real in another.", "The remaining notes are on the crystal's structure and ground state.", "r²SCAN puts the magnetic metals Cr, Fe and Co too low in energy beside many of their compounds, so one that has been made can seem unstable, most of all where that element is among its competing phases.", "r²SCAN can give a metal moments that are too large, or that the real one lacks, and can choose the wrong order."], "caution": "Some of these results are doubtful; see the notes after them.", "values": {"lines_allowed_by_symmetry": 5, "strongest_line_cm-1": null, "strongest_line_percent_of_area": null, "strongest_line_efficiency_1e-9_per_cm_per_sr": null, "total_efficiency_1e-9_per_cm_per_sr": null, "lines": [{"frequency_cm-1": 149, "symmetry": "Eg", "kinetic_energy_and_motion": "Ge 98%; stretches Ge–Ge"}, {"frequency_cm-1": 175, "symmetry": "B1g", "kinetic_energy_and_motion": "Ge 100%"}, {"frequency_cm-1": 209, "symmetry": "A1g", "kinetic_energy_and_motion": "Ge 100%; stretches Ge–Ge"}, {"frequency_cm-1": 214, "symmetry": "B2g", "kinetic_energy_and_motion": "Ge 100%; stretches Ge–Ge"}, {"frequency_cm-1": 234, "symmetry": "Eg", "kinetic_energy_and_motion": "Fe 98%; stretches Fe–Ge"}], "optical_modes_by_where_symmetry_allows_them": {"Raman": "A1g + B1g + B2g + 2Eg", "infrared": "A2u + 2Eu", "neither Raman nor infrared": "2A2g + B1u"}}, "structure": {"cell": {"a": 5.911, "c": 4.918}, "sites": [["Fe", "4a", 0, 0, 0.25], ["Ge", "8h", 0.1546, 0.6546, 0]], "relaxed_in": "r²SCAN", "starting_structure": "a calculated one from the Materials Project"}, "ground_state": {"method": "r²SCAN", "program": "dft", "energy_above_hull_meV_per_atom": 130, "magnetic_order": "antiferromagnetic"}, "notes_on_the_results": {"notes": ["In r²SCAN the crystal has no gap, so any laser would be in resonance.", "A separate calculation of its harmonic spectrum, by frozen waves, found no imaginary mode at its own wavevectors."]}, "run_times": {"this_property": ["r²SCAN finite-difference Γ-point phonons with their ground state (12 atoms, 490 k-points, spin-polarised): 9.9 min on 16 vCPUs (AMD EPYC)."]}}